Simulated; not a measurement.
{"formula": "NaCuHfSe3", "space_group": "Pnma", "property": "refractive index and optical absorption", "method": {"name": "r²SCAN by independent particles, moved to HSE06's gap, without excitons, local fields, phonons or spin–orbit coupling", "program": "dft", "known_error": "In our tests on 54 crystals with direct gaps over 1.2 eV, it missed the refractive index measured below the gap by 3% on average, while Abbe numbers were about a quarter too high, and absorption near the edge was often only half the measured."}, "notes": ["The onsets share the error of HSE06's gap. In our tests on nine compounds of Cu with an early transition metal, HSE06 was usually too wide, by 0.3 eV on average, and in two such oxides of Ag it was within 0.25.", "The remaining notes are on the crystal's structure and ground state.", "r²SCAN puts Cu's and Ag's filled d levels too high, so such a compound's gap is typically 0.6 to 1.1 eV too narrow, and can close."], "caution": "Some of these results are doubtful; see the notes after them.", "structure": {"cell": {"a": 13.584, "b": 3.828, "c": 10.272}, "sites": [["Na", "4c", 0.2273, 0.25, 0.0441], ["Cu", "4c", 0.4928, 0.25, 0.5897], ["Hf", "4c", 0.0097, 0.25, 0.3222], ["Se", "4c", 0.1025, 0.25, 0.5636], ["Se", "4c", 0.3641, 0.25, 0.7529], ["Se", "4c", 0.3951, 0.25, 0.3803]], "relaxed_in": "r²SCAN", "starting_structure": "a measured one from the Crystallography Open Database"}, "values": {"refractive_index_at_long_wavelengths": 2.74, "electronic_permittivity": 7.5, "refractive_index_at_589_nm": 3.16, "refractive_index_at_589_nm_by_polarisation": {"along a": 2.8, "along b": 3.42, "along c": 3.24}, "birefringence_at_long_wavelengths": 0.31, "birefringence_at_589_nm": 0.618, "abbe_number": null, "onset_of_direct_absorption_at_1_per_μm_eV": 1.32, "onset_above_band_gap_eV": 0.19, "onset_of_direct_absorption_at_10_per_μm_eV": 2.71, "direct_absorption_at_589_nm_per_μm": 2.1, "efficiency_of_an_ideal_solar_cell_0.5_μm_thick_by_direct_absorption_percent": 18.9}, "ground_state": {"method": "r²SCAN", "program": "dft", "energy_above_hull_meV_per_atom": 0, "magnetic_order": "none"}, "notes_on_the_results": {"notes": ["Every transition is moved up by 0.55 eV, which makes the least direct gap 1.13 eV, as in HSE06. That is also its band gap.", "The transition across r²SCAN's least direct gap, at Γ, is forbidden or nearly so: its Kane energy 2|p|²/m is under 0.01 eV. The first transition at that point whose mean Kane energy is 1 eV or more lies 1.42 eV higher.", "Some polarisation reaches 1 per μm at 1.27 eV, but from 1.43 to 1.83 eV none does, and only at 2.15 eV do they all. By axis, it is first reached at 2.15 eV along a, 1.27 eV along b and 1.85 eV along c. In between, the strongest absorption falls back to 0.43 per μm, at 1.48 eV.", "Up to 8 eV, the mean ε₂, smoothed by 0.1 eV, has peaks of 9.6 at 3.2 eV and 8.3 at 5.8 eV.", "Light of 589 nm lies above the direct gap, so the index there is the real part of a complex one, which we haven't tested and which can change fast with the wavelength. The mean index rises by 0.2360 from 656 to 486 nm, for an Abbe number of 9.2, which doesn't count, since the crystal absorbs at or near those wavelengths.", "Sunlight (AM1.5G) offers 43.3 mA/cm² above the band gap of 1.13 eV, of which a film 500 nm thick on a mirror, with no reflection at its front, absorbs 24.9. With only the radiative loss of a perfect absorber with that gap, a film's efficiency would be 18.9%.", "A weaker band lies below the main absorption, and the onset at 1 per μm may be either's."]}, "run_times": {"this_property": ["HSE06 single point with band energies (24 atoms, 32 k-points, bands at 2 k-points): 69 s on 32 vCPUs (AMD EPYC).", "r²SCAN single point with independent-particle optics (24 atoms, 72 k-points, 120 empty bands, k·p interpolation between the k-points): 2.6 min on one H100 GPU.", "r²SCAN single point with independent-particle optics (24 atoms, 72 k-points, 1 k-point for the optics, 55 empty bands): 85 s on 4 vCPUs (Intel Xeon 6975P-C).", "Together these used 42 vCPU-minutes and 2.6 min of an H100."]}}